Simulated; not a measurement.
{"formula": "Cu3ScO6", "space_group": "Cmmm", "property": "electric field gradients and quadrupole couplings", "method": {"name": "r²SCAN", "program": "dft", "known_error": "In our tests on 74 crystals, none a known magnet or with a U, 83 quadrupole couplings lay typically 10% from the measured ones, but small ones can be far off, and in four salts with nearly degenerate d orbitals Fe's Mössbauer splittings were mostly 1.6 to 3 times too large."}, "notes": ["The gradients are for atoms at rest. Vzz is the tensor's principal value of largest size. A coupling is the size of eQVzz/h, for the isotope's tabulated quadrupole moment Q (Stone, IAEA, INDC(NDS)-0833, 2021). A site's number counts its element's sites in the structure's order.", "The gradients are those of the magnetic state, whose order, uneven filling of the orbitals or slight distortion can give a site a gradient or an asymmetry that the structure's symmetry forbids. Where it makes a site's atoms differ, the largest is given. An NQR line leaves out the hyperfine field of that order, which would split it.", "The remaining notes are on the crystal's structure and ground state.", "r²SCAN can choose the wrong magnetic order, or give one to a crystal that really has none."], "caution": "The crystal's structure or ground state is in some doubt; see the notes after the results.", "structure": {"cell": {"a": 6.753, "b": 9.57, "c": 3.137}, "sites": [["Cu", "2a", 0, 0, 0], ["Cu", "4f", 0.25, 0.25, 0.5], ["Sc", "2b", 0.5, 0, 0], ["O", "4j", 0, 0.3525, 0.5], ["O", "8p", 0.1984, 0.1263, 0]], "relaxed_in": "r²SCAN", "starting_structure": "a calculated one from the Alexandria database"}, "values": {"sites": {"Cu1": {"Vzz_1e21_V_per_m2": -3.31, "asymmetry": 0.61, "Vzz_axis": "along c", "isotope": "63Cu", "quadrupole_coupling_size_MHz": 17.6, "highest_NQR_line_MHz": 9.34}, "Cu2": {"Vzz_1e21_V_per_m2": -2.68, "asymmetry": 0.58, "Vzz_axis": "towards a neighbouring O", "isotope": "63Cu", "quadrupole_coupling_size_MHz": 14.3, "highest_NQR_line_MHz": 7.52}, "Sc": {"Vzz_1e21_V_per_m2": 6.12, "asymmetry": 0.2, "isotope": "45Sc", "quadrupole_coupling_size_MHz": 32.5, "highest_NQR_line_MHz": 6.94}, "O1": {"Vzz_1e21_V_per_m2": -7.86, "asymmetry": 0.62, "isotope": "17O", "quadrupole_coupling_size_MHz": 4.86, "highest_NQR_line_MHz": 1.37}, "O2": {"Vzz_1e21_V_per_m2": -10.7, "asymmetry": 0.29, "isotope": "17O", "quadrupole_coupling_size_MHz": 6.6, "highest_NQR_line_MHz": 1.95}}}, "ground_state": {"method": "r²SCAN", "program": "dft", "energy_above_hull_meV_per_atom": 51, "magnetic_order": "antiferromagnetic"}, "notes_on_the_results": {"notes": ["By Löwdin's projections, Cu1's d orbitals hold 9.15 electrons, and dxy + dx²−y² − (dxz + dyz)/2 − dz² is −0.60, with z along the axis of Vzz; Cu2's d orbitals hold 9.02 electrons, and dxy + dx²−y² − (dxz + dyz)/2 − dz² is +0.03, with z along the axis of Vzz. These counts move charge from anions to cations, so they compare only between sites with like neighbours, and to about 0.03 electron. A positive imbalance makes Vzz more positive, but uneven p orbitals, which aren't counted, often outweigh it.", "The remaining notes are on the crystal's structure and ground state.", "Without a U, the gap in r²SCAN of a compound with moments on an open d shell can be several times too narrow."]}, "run_times": {"this_property": ["r²SCAN single point with electric field gradients (20 atoms, 192 k-points, spin-polarised): 20 s on 16 vCPUs (AMD EPYC).", "r²SCAN single point (20 atoms, 192 k-points, spin-polarised): 27 s on 16 vCPUs (AMD EPYC).", "Together these used 13 vCPU-minutes."]}}